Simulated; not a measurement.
{"formula": "TiRuO4", "space_group": "Cmmm", "property": "Mössbauer parameters", "of": {"nucleus": "99Ru"}, "method": {"name": "r²SCAN", "program": "dft", "known_error": "In our tests its isomer shifts missed 11 measured ones by 0.06 mm/s on average, of a range of 1.9."}, "notes": ["The parameters are for atoms at rest. Velocities are for the γ ray of 89.4 keV. The coupling is eQVzz, for the excited level's tabulated quadrupole moment Q of +231 mb (Stone, IAEA, INDC(NDS)-0833, 2021).", "The hyperfine field rests on the calculated magnetic order, leaves out its orbital and dipolar parts, which can be as large, and isn't given as a value. In our tests on two oxides, with parallel spins, it was 0.9 and 2.9 times the measured one.", "The isomer shift is against Ru metal, from the density at the nucleus by a straight line that is fitted to the measured shifts of 11 sites. Four of those are complex ions, which we calculated in salts of our own choice. We haven't compared this nucleus's calculated couplings with measured ones.", "The gradients are those of the magnetic state, whose order, uneven filling of the orbitals or slight distortion can give a site a gradient or an asymmetry that the structure's symmetry forbids.", "The gradient at Ru depends on how its open d shell is filled, which spin–orbit coupling, left out here, can change. In our tests on four salts of Fe with nearly degenerate d orbitals, the splittings were mostly 1.6 to 3 times too large.", "The remaining notes are on the crystal's structure and ground state.", "Without a U, r²SCAN can turn an insulating oxide or halide with moments into a metal.", "r²SCAN can give a metal moments that are too large, or that the real one lacks, and can choose the wrong order."], "caution": "The crystal's structure or ground state is in some doubt; see the notes after the results.", "values": {"sites": {"Ru": {"isomer_shift_mm_per_s": -0.23, "quadrupole_coupling_mm_per_s": 1.56, "Vzz_1e21_V_per_m2": 20.2, "asymmetry": 0.06, "Vzz_axis": "along a (towards a neighbouring O)", "contact_hyperfine_field_T": null}}}, "structure": {"cell": {"a": 6.427, "b": 6.457, "c": 3.051}, "sites": [["Ti", "2a", 0, 0, 0], ["Ru", "2c", 0.5, 0, 0.5], ["O", "4h", 0.1941, 0, 0.5], ["O", "4i", 0, 0.3041, 0]], "relaxed_in": "r²SCAN", "starting_structure": "a calculated one from the Alexandria database"}, "ground_state": {"method": "r²SCAN", "program": "dft", "energy_above_hull_meV_per_atom": 62, "magnetic_order": "antiferromagnetic"}, "notes_on_the_results": {"notes": ["At Ru the calculation gives a contact hyperfine field of size 35.2 T.", "By Löwdin's projections, Ru's d orbitals hold 6.17 electrons, and dxy + dx²−y² − (dxz + dyz)/2 − dz² is +0.58, with z along the axis of Vzz. These counts move charge from anions to cations, so they compare only between sites with like neighbours, and to about 0.03 electron. A positive imbalance makes Vzz more positive, but uneven p orbitals, which aren't counted, often outweigh it.", "The remaining notes are on the crystal's structure and ground state.", "Against the structure on which the magnetic orders were first compared, the lowest one's relaxation strains the crystal by up to 3.0%.", "The ground state leaves out spin–orbit coupling, which is strong on Ru, and can change or remove the moments, and with them the order and any gap."]}, "run_times": {"this_property": ["r²SCAN single point with electric field gradients, 2 runs (12 atoms, spin-polarised): 28 s (1,372 k-points) and 30 s (720 k-points) on 16 vCPUs.", "r²SCAN single point (12 atoms, 720 k-points, spin-polarised): 34 s on 16 vCPUs (Intel Xeon).", "Together these used 25 vCPU-minutes."]}}